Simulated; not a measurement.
{"formula": "KLi2Br3", "space_group": "Immm", "property": "spin–orbit splittings at the band edges", "method": {"name": "r²SCAN with spin–orbit coupling", "program": "dft", "known_error": "In our tests on 11 semiconductors with no atom heavier than tellurium, r²SCAN's split-off energies were typically 5% under the measured ones (in Carrier and Wei, arXiv:cond-mat/0403409), while its gaps are usually too narrow, and its spin splittings have had only one test against measurement (Sakano et al., arXiv:1205.3005)."}, "notes": ["The bands, and so the gap, were made self-consistent with spin–orbit coupling, with no atom moved.", "The crystal has an inversion, which with time reversal keeps every level twofold, so no band's spins are split.", "The remaining notes are on the crystal's structure and ground state.", "The gap of a halide in r²SCAN+rVV10 is typically 25 to 35% too narrow, by our tests."], "values": {"r²SCAN_gap_without_the_coupling_eV": 5.08, "r²SCAN_gap_with_the_coupling_eV": 5.01, "valence_top_at": "Γ", "conduction_bottom_at": "Γ", "valence_spin_splitting_meV": 0, "valence_spin_splitting_coefficient_α_eV_Å": 0, "conduction_spin_splitting_meV": 0, "conduction_spin_splitting_coefficient_α_eV_Å": 0}, "structure": {"cell": {"a": 4.178, "b": 5.517, "c": 13.382}, "sites": [["K", "2a", 0, 0, 0], ["Li", "4i", 0, 0, 0.3097], ["Br", "2c", 0.5, 0.5, 0], ["Br", "4j", 0.5, 0, 0.1978]], "relaxed_in": "r²SCAN+rVV10", "starting_structure": "a calculated one from the Alexandria database"}, "ground_state": {"method": "r²SCAN+rVV10", "program": "dft", "energy_above_hull_meV_per_atom": 17, "magnetic_order": "none"}, "notes_on_the_results": {"notes": ["Without the coupling, neither edge is a threefold level that lies clear of the other bands, so no split-off energy is given."]}, "run_times": {"this_property": ["r²SCAN single point, 2 runs (6 atoms): 5 s (64 k-points) and 11 s (240 k-points) on 4 vCPUs.", "r²SCAN single point with band energies, 2 runs (6 atoms, 64 k-points): 4 s (bands at 4 k-points) and 7 s (bands at 78 k-points) on 4 vCPUs (Intel Xeon).", "r²SCAN+SOC single point with band energies (6 atoms, 64 k-points, with a search for the band edges over many further k-points): 5 s on 16 vCPUs (Intel Xeon).", "Together these used 3.1 vCPU-minutes."]}}